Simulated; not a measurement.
{"formula": "(H6IO6)(HSO4)", "space_group": "P-1", "property": "orbital make-up of the electronic states", "method": {"name": "r²SCAN+rVV10, with Löwdin's projections of the states", "program": "our DFT code", "known_error": "In our tests on 61 crystals, our DFT code and VASP agreed within 0.05 eV on a centre and 1 point on a share nine times in ten, but another choice of orbitals often changes a share by 10 to 60% of itself, and typically moves a centre by 0.1 eV, or by 0.3 for an early metal's d and 0.7 for a metal's p."}, "notes": ["Our DFT code projects the states on free atoms' orbitals, made orthogonal by Löwdin's method, and our own script averages over energy, so counts and shares are approximate.", "A shell's centre is the mean energy of the middle 80% of its filled states, over all its element's atoms, and its marks are the means around their 10% and 90% points. Its count includes its share of the bonds, so a formally empty shell has one too.", "What a shell has below the lowest energy that is counted, as in the 2s bands of N, O and F, is left out, so its count can be short.", "Energies are from the valence-band top, and states are counted down to −12 eV. A shell may have gaps between its marks, so its centre is a mean and needn't be a level. Weight in a distant band can pull a mark far out, and the centre too.", "The shares of the highest filled and the lowest empty state are means over any states that are degenerate with them. Those within 0.3 eV can differ, since a flatter band nearby can outweigh that state.", "The rest of the states lies in shells that aren't named, such as most elements' outer s, or in no orbital, as between the atoms.", "These states are calculated without spin–orbit coupling, which would split I 5p.", "The remaining notes are on the crystal's structure and ground state.", "In a crystal of molecules, the gap in r²SCAN+rVV10 was typically 35 to 45% narrower than by G₀W₀ in our tests."], "structure": {"cell": {"a": 5.677, "b": 5.735, "c": 11.907, "alpha": 87.38, "beta": 86.91, "gamma": 74.36}, "sites": [["H", "2i", 0.0428, 0.3212, 0.3714], ["H", "2i", 0.0513, 0.2441, 0.1518], ["H", "2i", 0.1535, 0.1614, 0.6542], ["H", "2i", 0.2734, 0.6662, 0.094], ["H", "2i", 0.3533, 0.0708, 0.8974], ["H", "2i", 0.4218, 0.7869, 0.4444], ["H", "2i", 0.5103, 0.3144, 0.3592], ["S", "2i", 0.3667, 0.435, 0.7478], ["I", "1a", 0, 0, 0], ["I", "1b", 0, 0, 0.5], ["O", "2i", 0.0001, 0.8901, 0.3546], ["O", "2i", 0.1054, 0.6891, 0.0688], ["O", "2i", 0.116, 0.5892, 0.7422], ["O", "2i", 0.134, 0.2472, 0.4395], ["O", "2i", 0.1684, 0.13, 0.1019], ["O", "2i", 0.289, 0.9272, 0.9073], ["O", "2i", 0.324, 0.8013, 0.518], ["O", "2i", 0.4043, 0.2375, 0.6674], ["O", "2i", 0.4366, 0.3473, 0.8602], ["O", "2i", 0.4528, 0.4111, 0.2904]], "relaxed_in": "r²SCAN+rVV10", "starting_structure": "a measured one from the Crystallography Open Database"}, "values": {"filled_shells": {"H 1s": {"electrons_per_atom": 0.3, "centre_eV": -6.77, "lower_mark_eV": -9.8, "upper_mark_eV": -3.4}, "S 3p": {"electrons_per_atom": 1.3, "centre_eV": -6.09, "lower_mark_eV": -8.7, "upper_mark_eV": -3.3}, "I 5p": {"electrons_per_atom": 1.6, "centre_eV": -7.02, "lower_mark_eV": -8.2, "upper_mark_eV": -3.7}, "O 2p": {"electrons_per_atom": 4.9, "centre_eV": -2.86, "lower_mark_eV": -7.2, "upper_mark_eV": -0.5}}, "shares_within_0.3_eV_of_the_valence_band_top_percent": {"O 2p": 99, "the rest": 1}, "shares_within_0.3_eV_of_the_conduction_band_bottom_percent": {"O 2p": 58, "H 1s": 4, "the rest": 38}, "shares_of_the_highest_filled_state_percent": {"O 2p": 99, "the rest": 1}, "shares_of_the_lowest_empty_state_percent": {"O 2p": 54, "H 1s": 7, "the rest": 39}}, "ground_state": {"method": "r²SCAN+rVV10", "program": "our DFT code", "energy_above_hull_meV_per_atom": 37, "magnetic_order": "none"}, "notes_on_the_results": {"notes": ["The remaining notes are on the crystal's structure and ground state.", "Its volume ends 5% smaller than in the measured structure from which it began. The calculation leaves out thermal and zero-point expansion."]}, "run_times": {"this_property": ["Our DFT code, r²SCAN+rVV10 single point with density of states (38 atoms, 75 k-points, 500-point k-mesh for the density of states): 2.1 min on 16 vCPUs (Intel Xeon)."]}}